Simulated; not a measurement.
{"formula": "C22H34O4", "space_group": "P-1", "property": "Bader charges", "method": {"name": "r²SCAN+rVV10, with Bader's analysis of the density", "program": "our DFT code", "known_error": "In our tests on over 100 crystals, our DFT code's and VASP's mean charges of an element differed by 0.01 e in the median, and by about 0.3 e at most, in perchlorates, where our DFT code's match a calculation with all the electrons."}, "notes": ["Sites are numbered by element in the order of the structure's list, and are given only where an element's atoms differ by 0.05 e or more.", "A Bader charge is not an oxidation state: in a salt it's usually smaller, and in an alloy it also counts how the atoms share the space.", "Our own script averages the atoms' charges, and gives any maximum of the density on a bond between two like atoms of a non-metal or metalloid to those atoms.", "The remaining notes are on the crystal's structure and ground state.", "In a crystal of molecules, the gap in r²SCAN+rVV10 was typically 35 to 45% narrower than by G₀W₀ in our tests."], "structure": {"cell": {"a": 6.697, "b": 8.183, "c": 9.054, "alpha": 70.45, "beta": 80.52, "gamma": 78.24}, "sites": [["C", "2i", 0.0123, 0.0129, 0.2324], ["C", "2i", 0.0383, 0.1711, 0.6908], ["C", "2i", 0.1009, 0.664, 0.8732], ["C", "2i", 0.1708, 0.8373, 0.7755], ["C", "2i", 0.2266, 0.3199, 0.457], ["C", "2i", 0.2337, 0.2057, 0.7329], ["C", "2i", 0.2744, 0.3697, 0.5943], ["C", "2i", 0.3452, 0.878, 0.838], ["C", "2i", 0.4106, 0.0508, 0.7434], ["C", "2i", 0.4346, 0.7712, 0.9645], ["C", "2i", 0.4839, 0.4233, 0.5746], ["H", "2i", 0.0285, 0.353, 0.1766], ["H", "2i", 0.0506, 0.6599, 0.9952], ["H", "2i", 0.0926, 0.736, 0.2784], ["H", "2i", 0.0829, 0.0218, 0.1123], ["H", "2i", 0.1282, 0.0327, 0.2946], ["H", "2i", 0.1343, 0.819, 0.572], ["H", "2i", 0.1714, 0.4342, 0.3603], ["H", "2i", 0.158, 0.4804, 0.6088], ["H", "2i", 0.2247, 0.5543, 0.8725], ["H", "2i", 0.2025, 0.2344, 0.845], ["H", "2i", 0.3603, 0.2431, 0.4102], ["H", "2i", 0.3895, 0.6453, 0.0328], ["H", "2i", 0.3955, 0.6879, 0.4291], ["H", "2i", 0.4693, 0.0467, 0.6241], ["H", "2i", 0.4405, 0.192, -0.0025], ["H", "2i", 0.4636, 0.9283, 0.2057], ["H", "2i", 0.5023, 0.5392, 0.3225], ["O", "2i", 0.0659, 0.2145, 0.5208], ["O", "2i", 0.2487, 0.8308, 0.6202]], "relaxed_in": "r²SCAN+rVV10", "starting_structure": "a measured one from the Crystallography Open Database"}, "values": {"mean_charges_e": {"C": 0.13, "H": 0.05, "O": -1.13}, "charges_of_unlike_sites_e": {"C1": 0.0, "C2": 0.47, "C3": -0.02, "C4": 0.56, "C5": 0.45, "C6": 0.03, "C7": 0.04, "C8": -0.05, "C9": 0.0, "C10": -0.1, "C11": 0.03, "H1": 0.01, "H2": 0.0, "H3": 0.0, "H4": 0.01, "H5": 0.03, "H6": 0.61, "H7": 0.0, "H8": 0.01, "H9": 0.01, "H10": -0.01, "H11": 0.05, "H12": 0.04, "H13": 0.02, "H14": 0.05, "H15": 0.03, "H16": 0.01, "H17": -0.01, "O1": -1.11, "O2": -1.16}, "mean_basin_volumes_Å3": {"C": 8.3, "H": 6.4, "O": 13.7}}, "ground_state": {"method": "r²SCAN+rVV10", "program": "our DFT code", "energy_above_hull_meV_per_atom": 139, "magnetic_order": "none"}, "notes_on_the_results": {"notes": ["The remaining notes are on the crystal's structure and ground state.", "Its volume ends 6% smaller than in the measured structure from which it began. The calculation leaves out thermal and zero-point expansion."]}, "run_times": {"this_property": ["Our DFT code, r²SCAN+rVV10 single point with Bader charges (60 atoms, 96 k-points): 31 s on 16 vCPUs (AMD EPYC)."]}}